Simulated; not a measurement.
{"formula": "AlSnTaO6", "space_group": "P-31c", "property": "effective masses", "method": {"name": "r²SCAN without spin–orbit coupling or phonons, as the bare bands' conductivity masses, averaged over each edge's carriers at 300 K", "program": "The DFT code and BoltzTraP2 26.3.1", "known_error": "In our tests against HSE06 with spin–orbit coupling, r²SCAN's mean masses were 8% off for the electrons of 12 semiconductors and 13% off for the holes of nine, which were mostly too light."}, "notes": ["A carrier's mass is the harmonic mean over directions.", "The distance to the next band is the least at one k-point, among the states within 0.1 eV of the edge.", "Coordinates of k are in the reciprocal axes of the conventional cell.", "The remaining notes are on the crystal's structure and ground state.", "In a wide-gap oxide of Ti, V, Nb, Ta, Mo or W, the gap in r²SCAN is typically 0 to 15% below the measured edge of absorption, by our tests."], "values": {"electron_mass_mₑ": 0.71, "electron_masses_by_direction_mₑ": {"in the ab plane": 0.73, "along c": 0.66}, "electron_density_of_states_mass_mₑ": 1.1, "effective_density_of_conduction_states_at_300_K_per_cm3": 2.9e+19, "conduction_bottom_at": "near k = (0.33, 0.33, 0.41)", "distance_to_the_next_conduction_band_eV": 0.97, "hole_mass_mₑ": 2.0, "hole_masses_by_direction_mₑ": {"in the ab plane": 8.0, "along c": 0.8}, "hole_density_of_states_mass_mₑ": 5.7, "effective_density_of_valence_states_at_300_K_per_cm3": 3.4e+20, "valence_top_at": "Γ", "distance_to_the_next_valence_band_eV": 0.04}, "structure": {"cell": {"a": 4.996, "c": 8.906}, "sites": [["Al", "2c", "1/3", "2/3", 0.25], ["Sn", "2b", 0, 0, 0], ["Ta", "2d", "2/3", "1/3", 0.25], ["O", "12i", 0.0108, 0.35, 0.1327]], "relaxed_in": "r²SCAN", "starting_structure": "a calculated one from the Alexandria database"}, "ground_state": {"method": "r²SCAN", "program": "dft", "energy_above_hull_meV_per_atom": 72, "magnetic_order": "none"}, "run_times": {"this_property": ["r²SCAN single point with band energies, 2 runs (18 atoms, 75 k-points): 7 s (bands at 2 k-points) and 12 s (bands at 44 k-points) on 4 vCPUs (AMD EPYC).", "r²SCAN single point with band energies, 4 runs (18 atoms, 75 k-points): from 8 s (bands at 253 k-points) to 12 s (bands at 320 k-points) on 16 vCPUs (AMD EPYC), summing to 41 s.", "BoltzTraP2, band interpolation and Boltzmann transport (18 atoms, 6 bands, 521 irreducible k-points): 8 s on 4 vCPUs (AMD EPYC).", "Together these used 13 vCPU-minutes."]}}